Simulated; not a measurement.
{"step": "Si–H + H′₂ → Si–H′ + HH′", "site": "a dangling bond on Si, backed by three Si", "place": "0.8 Å into the Si₀.₇₅Ge₀.₂₅ from interface 2, strained Si₀.₇₅Ge₀.₂₅(001) under SiO₂", "stack": "SiO₂ on strained Si₀.₇₅Ge₀.₂₅(001)", "series": ["a molecule that takes the H off one passivated site (at H110, a dangling bond on Si, backed by three Si) in a stack of SiO₂ on strained Si₀.₇₅Ge₀.₂₅(001), by the molecule", "the step X–H + H′₂ → X–H′ + HH′ (X is the site's own atom), at the dangling bonds in a stack of SiO₂ on strained Si₀.₇₅Ge₀.₂₅(001)", "X–H + H′₂ → X–H′ + HH′ (X is the site's own atom), at the dangling bond that H110 leaves in a stack of SiO₂ on Si(001) (model 3), and in stacks of the same bonding, by the channel's share of Ge"], "model": "The clean cell has 208 atoms and is 10.9 × 10.9 Å in the plane. It repeats 18 Å of Si₀.₇₅Ge₀.₂₅ and 12 Å of amorphous SiO₂, with no vacuum. In the plane the Si₀.₇₅Ge₀.₂₅ has r²SCAN's lattice constant of Si (a = 5.444 Å). The alloy is ordered, but its atoms that bond to the film's anions are all Si, and so are those that bear H. Its band edges are those of a 16-atom cell of another order, which in r²SCAN lay within 0.06 eV (about 10% of the gap) of the mean of six random 64-atom ones. The film is one small, fully bonded network of about 2.2 g/cm³, which stands in for the glass. The channel's atoms with one, two and three bonds to O number 2, 5 and 2 at interface 1, and 2, 5 and 0 at interface 2. The cell has the bonds of a model of SiO₂ on Si(001). That is one of 48 networks that were annealed by switching bonds under a model of springs, with six H atoms on chosen sorts of site. The learned potential PET-MAD relaxed the lowest, and r²SCAN chose among eight for a low energy, a clean gap, a small field in the channel and a usual density. The cell was aged until 47 anneals and pushes with PET-MAD proposed nothing that r²SCAN put 0.01 eV lower. r²SCAN then relaxed its atoms and its period. A real interface has many local structures, and this is only one. The disorder of so small a cell leaves a built-in field of about 0.5 V/nm in the film, in HSE06, which shifts its levels with depth. The alloy's order has two planes of pure Si and two of half Ge in turn, which a trend with depth will follow. The three planes beside interface 2 have no Ge.", "method": "Plane-wave PAW DFT in our DFT code, with waves that fade out about a cutoff of 510 eV and end at 561, the one k-point (¼, ¼, ¼) and 0.01 eV of Gaussian smearing. A model of springs sketched routes for this step, with its possible partners and the sides from which they meet. A learned potential followed those, and proposed 2 routes. The meta-GGA r²SCAN took a single point at each one's top, and relaxed the ends of the lowest 1, with all atoms free in a fixed lattice. It ran a climbing-image nudged elastic band of five inner images on 1 of them. That path dipped under an end, so it was run again from the dip. The screened hybrid HSE06 then relaxed that route's ends and band again. The values in the double range-separated hybrid HISS are single points on HSE06's structures. The values in r²SCAN+rVV10 and the GGA RPBE are single points on r²SCAN's structures. The periodic images of each stage's fitted dipole are removed by this study's own model of layered dielectrics. Every functional's start, top and end were solved with a search for lower electronic states. This is one step at one site of one model, and another mechanism can be lower. The energies have no vibrations, tunnelling or temperature.", "known_errors": "Against 10 measured activation energies of H₂'s reaction with dangling bonds and of the H's loss, with zero-point terms, HSE06 was 0.35 eV off on average (16% of their size). That missed our marks, but beat predicting no change between like cases. The others' mean misses were: HISS 0.36 eV (17%), r²SCAN 0.39 eV (18%). At the Si and Ge of a channel, its barriers counted from H₂ in the gas were on average 0.33 eV too low (21%), and its energies to free an H atom 0.48 eV too high (18%). Some of the measured barriers count from H₂ dissolved in the oxide, which could move that first error by 0.1 eV (6%) either way. Those are all in Si, SiGe, SiC or SiO₂, and no other material's, passivant's or step's energy was checked. In 162 cases drawn at random, a wider search from another seed found a top over 0.1 eV lower in r²SCAN for 11, by up to 1.05 eV (65% of its barrier). In 124 cases, VASP's r²SCAN barrier on the same structures differed by 0.01 eV on average (0.9%).", "conventions": "The reaction energy is the end's less the start's. Each is this route's own local minimum, with the reactants or the products side by side, and their lowest form can lie well under it. Atoms keep their numbers in the clean stack, but for added ones and the site's own H, which follow those, and z runs across the layers. Each near atom is given in one periodic image, so a bond may cross the cell's edge. An IAO charge is an atom's charge in our DFT code's intrinsic atomic orbitals.", "bonds_in_HSE06": {"broken": ["Si7–H209", "H210–H211"], "formed": ["Si7–H210", "H209–H211"]}, "barrier_eV": {"HSE06": 2.46, "HISS": 2.65, "r²SCAN": 2.45, "r²SCAN+rVV10": 2.45, "RPBE": 2.36}, "reverse_barrier_eV": {"HSE06": 2.46, "HISS": 2.66, "r²SCAN": 2.45, "r²SCAN+rVV10": 2.45, "RPBE": 2.36}, "reaction_energy_eV": {"HSE06": 0.0, "HISS": 0.0, "r²SCAN": 0.0, "r²SCAN+rVV10": 0.0, "RPBE": 0.0}, "eV over the neutral passivated site alone and H₂ in the gas": {"start": {"HSE06": 0.32, "HISS": 0.28, "r²SCAN": 0.26, "r²SCAN+rVV10": 0.16, "RPBE": 0.57}, "top": {"HSE06": 2.78, "HISS": 2.93, "r²SCAN": 2.71, "r²SCAN+rVV10": 2.61, "RPBE": 2.92}, "end": {"HSE06": 0.32, "HISS": 0.27, "r²SCAN": 0.26, "r²SCAN+rVV10": 0.16, "RPBE": 0.57}}, "agreement_of_the_functionals": {"spread_of_the_barrier": "0.29 eV, or 12% of HSE06's barrier", "all_give_the_reaction_energy_one_sign": true}, "paths": {"HSE06": {"distance_along_it_angstrom": [0.0, 2.45, 5.18, 6.91, 8.9, 11.05, 12.73], "uncorrected_energy_eV": [0.0, 0.12, 0.37, 2.46, 0.85, 0.07, 0.0], "lengths_angstrom": {"Si7–H209": [1.48, 1.47, 1.47, 1.69, 2.71, 3.48, 4.75], "Si7–H210": [4.01, 3.39, 2.67, 1.69, 1.47, 1.48, 1.48], "H209–H211": [3.82, 1.89, 2.09, 0.92, 0.73, 0.74, 0.74], "H210–H211": [0.74, 0.74, 0.74, 1.25, 1.91, 2.48, 3.12]}}, "r²SCAN": {"distance_along_it_angstrom": [0.0, 1.78, 4.61, 6.71, 8.68, 11.17, 12.45], "uncorrected_energy_eV": [0.0, 0.09, 0.37, 2.45, 0.86, 0.07, 0.0], "lengths_angstrom": {"Si7–H209": [1.48, 1.48, 1.46, 1.7, 2.73, 3.88, 4.75], "Si7–H210": [4.02, 3.68, 2.91, 1.69, 1.47, 1.48, 1.48], "H209–H211": [3.82, 2.28, 1.93, 0.93, 0.73, 0.74, 0.74], "H210–H211": [0.74, 0.74, 0.74, 1.25, 1.92, 2.53, 3.12]}}}, "hydrogen's_vibrations_in_r²SCAN": {"moving_atoms_with_all_others_held": ["H209", "H210", "H211"], "harmonic_modes_per_cm": {"start": [184, 261, 350, 397, 570, 572, 657, 2194, 4483], "top": ["1276i", 305, 389, 692, 1051, 1128, 1476, 1811, 2272], "end": [173, 263, 349, 394, 570, 571, 657, 2194, 4485]}, "zero_point_energy_to_add_eV": {"barrier": {"H": -0.034, "D": -0.024}, "reverse_barrier": {"H": -0.033, "D": -0.023}, "reaction_energy": {"H": -0.001, "D": -0.001}}}, "rates": {"about": "Estimates as (kT/h) exp(−barrier/kT), with any zero-point term above, and with no entropy or tunnelling. They are for atoms that already lie as at that end, so the supply of a reactant isn't in them. A barrier under 0.15 eV has none, nor has a path with no top between its ends, or an end that is held or that lies over a dip. The isotope ratio is from the harmonic partition functions of the modes above. An error of 0.1 eV is a factor of 18 at 125 °C, and of 6 at 400 °C.", "forward at 125 °C": {"log10_per_second": {"HSE06": -17.8, "HISS": -20.2, "r²SCAN": -17.7, "r²SCAN+rVV10": -17.7, "RPBE": -16.5}, "spread_in_decades": 3.7, "rate_over_that_with_D_for_every_moving_H": 2.5}, "forward at 400 °C": {"log10_per_second": {"HSE06": -5.0, "HISS": -6.4, "r²SCAN": -4.9, "r²SCAN+rVV10": -4.9, "RPBE": -4.3}, "spread_in_decades": 2.1, "rate_over_that_with_D_for_every_moving_H": 2.2}, "reverse at 125 °C": {"log10_per_second": {"HSE06": -17.8, "HISS": -20.3, "r²SCAN": -17.7, "r²SCAN+rVV10": -17.7, "RPBE": -16.5}, "spread_in_decades": 3.8, "rate_over_that_with_D_for_every_moving_H": 2.5}, "reverse at 400 °C": {"log10_per_second": {"HSE06": -5.0, "HISS": -6.5, "r²SCAN": -4.9, "r²SCAN+rVV10": -4.9, "RPBE": -4.3}, "spread_in_decades": 2.2, "rate_over_that_with_D_for_every_moving_H": 2.2}}, "electrons_in_HSE06": {"gap of Si₀.₇₅Ge₀.₂₅, eV": 0.91, "start": {"iao_charges": {"H209": -0.07, "H210": 0.02, "H211": -0.02, "Si7": 0.1}}, "top": {"iao_charges": {"H209": -0.02, "H210": -0.22, "H211": 0.18, "Si7": 0.29}}, "end": {"iao_charges": {"H209": -0.02, "H210": -0.07, "H211": 0.02, "Si7": 0.1}}}, "ends_in_HSE06": {"start": [{"atom": "H209", "bonds_angstrom": {"Si7": 1.481}}, {"atom": "H210", "bonds_angstrom": {"H211": 0.738}}, {"atom": "H211", "bonds_angstrom": {"H210": 0.738}}, {"atom": "Si7", "bonds_angstrom": {"H209": 1.481, "Si15": 2.363, "Si16": 2.375, "Si8": 2.424}, "bond_angles_degrees": [104.3, 108.0, 108.0, 108.3, 112.7, 115.2]}], "end": [{"atom": "H209", "bonds_angstrom": {"H211": 0.738}}, {"atom": "H210", "bonds_angstrom": {"Si7": 1.481}}, {"atom": "H211", "bonds_angstrom": {"H209": 0.738}}, {"atom": "Si7", "bonds_angstrom": {"H210": 1.481, "Si15": 2.363, "Si16": 2.375, "Si8": 2.424}, "bond_angles_degrees": [104.3, 108.0, 108.0, 108.3, 112.7, 115.3]}]}, "near_atoms_in_HSE06_angstrom": {"start": {"H211": [2.48, 0.6, -2.56], "H209": [0.08, -0.66, 0.13], "H210": [2.14, 0.49, -1.92], "Si7": [0.36, -0.42, 1.56], "O185": [2.31, 1.8, 0.0], "O170": [-0.75, 2.2, -1.82], "O186": [-0.07, -2.6, -1.43], "Si8": [2.05, 1.31, 1.56], "O167": [-2.28, -1.14, -1.69], "Si15": [-1.53, 0.4, 2.73], "O175": [-1.89, -2.61, 0.47], "Si128": [-1.65, -2.52, -1.14], "O146": [2.52, -2.0, -1.5], "O159": [0.19, 0.37, -3.65], "Si16": [1.21, -2.28, 2.76], "O194": [1.09, -2.14, -3.71], "Si129": [3.39, 2.83, -0.66], "Si118": [0.92, -0.76, -4.56], "O199": [4.38, 2.06, -1.68], "O176": [2.35, -0.19, -4.97], "O195": [4.57, 0.73, -3.98], "Si112": [5.39, 1.49, -2.81], "Si121": [3.88, 0.13, -5.29]}, "top, those over 0.1 Å from the start": {"H211": [0.0, 0.0, 0.0], "H209": [0.31, -0.87, 0.04], "H210": [-0.18, 1.07, 0.62], "Si7": [0.34, -0.21, 1.6], "Si8": [2.15, 1.35, 1.56], "O159": [0.3, 0.38, -3.58], "O199": [4.34, 1.98, -1.75]}, "end, those over 0.1 Å from the start": {"H211": [2.13, 0.46, -1.9], "H209": [2.46, 0.59, -2.54], "H210": [0.07, -0.69, 0.15]}}, "run_times": ["r²SCAN relaxation in our DFT code (208 atoms): 37 s on 16 vCPUs (AMD EPYC).", "r²SCAN single point with a search for lower states in our DFT code, 4 runs (208 to 210 atoms): 97 to 214 s each on 16 vCPUs (AMD EPYC, Intel Xeon).", "sketches of the reaction's routes from a model of springs: 5 s on 2 vCPUs (AMD EPYC).", "searches for saddles and their ends with a learned potential, and not DFT (210 atoms): 22 s on one shared H100.", "r²SCAN single point in our DFT code, 2 runs (210 atoms): 49 to 74 s each on 16 vCPUs (AMD EPYC 9755, Intel Xeon 6975P-C).", "r²SCAN relaxation of a reaction's end in our DFT code, 4 runs (210 atoms): 58 to 332 s each on 16 vCPUs (AMD EPYC, AMD EPYC 9755, Intel Xeon).", "r²SCAN elastic band in our DFT code, 2 runs (210 atoms): 832 to 855 s each on 16 vCPUs (AMD EPYC).", "HSE06 relaxation in our DFT code (208 atoms): 221 s on 16 vCPUs (AMD EPYC).", "HSE06 single point with a search for lower states in our DFT code, 4 runs (208 to 210 atoms): 29 to 34 s each on one H100.", "HSE06 relaxation of a reaction's end in our DFT code, 2 runs (210 atoms): 299 to 374 s each on 16 vCPUs (Intel Xeon).", "HSE06 elastic band in our DFT code (210 atoms): 2,689 s on 32 vCPUs (Intel Xeon).", "HISS single point with a search for lower states in our DFT code, 3 runs (210 atoms): 44 to 45 s each on one H100.", "HISS single point with a search for lower states in our DFT code (208 atoms): 58 s on one H200.", "RPBE single point with a search for lower states in our DFT code, 4 runs (208 to 210 atoms): 51 to 105 s each on 16 vCPUs (AMD EPYC, Intel Xeon).", "r²SCAN+rVV10 single point with a search for lower states in our DFT code, 4 runs (208 to 210 atoms): 75 to 160 s each on 16 vCPUs (AMD EPYC).", "r²SCAN displacements of hydrogen in our DFT code, 3 runs (210 atoms): 428 to 1,016 s each on 16 vCPUs (AMD EPYC, Intel Xeon)."]}